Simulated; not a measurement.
{"formula": "Gd3Ga5O12", "space_group": "Ia-3d", "property": "a calculation that gave no result", "of": {"calculation": "a slab", "settings": {"faces": 3, "most_electrons": 3000, "hybrid_electrons": 1650, "states": true, "thickness": 12, "hybrid": true}, "face": "(1 1 0)", "cut": "1 of 2"}, "method": {"name": "a slab, for the crystal as relaxed in r²SCAN", "program": "dft"}, "notes": ["The remaining notes are on the crystal's structure and ground state.", "The gap in r²SCAN is typically 20 to 30% too narrow, by our tests.", "r²SCAN can choose the wrong magnetic order, or give one to a crystal that really has none."], "caution": "The crystal's structure or ground state is in some doubt; see the notes after the results.", "structure": {"cell": {"a": 12.376}, "sites": [["Gd", "24c", 0.125, 0, 0.25], ["Ga", "16a", 0, 0, 0], ["Ga", "24d", 0.375, 0, 0.25], ["O", "96h", 0.0286, 0.0539, 0.6493]], "relaxed_in": "r²SCAN", "starting_structure": "a measured one from the Crystallography Open Database"}, "ground_state": {"method": "r²SCAN", "program": "dft", "energy_above_hull_meV_per_atom": 0, "magnetic_order": "antiferromagnetic", "kind_of_order_is_decided_in_this_method": false}, "notes_on_the_results": {"notes": ["The slab of (1 1 0) gave no values. A run needed more time or memory than it was given.", "The remaining notes are on the crystal's structure and ground state.", "The magnetic order is undecided, since the lowest states are too close to rank with confidence.", "The gap depends on the order: in r²SCAN and on the same k-points, another state, with a net moment of 7.0 μB per formula unit, has a gap that is 0.07 eV narrower."]}, "run_times": {"this_calculation": ["The learned potential PET-OMat, first guess at the structure, which DFT may not use (80 atoms): 16 s on 4 vCPUs (Intel Xeon).", "The learned potential PET-OMat, screening and relaxations of candidate slabs, 4 runs: from 10 s (at most 96 atoms) to 7.2 min (at most 200 atoms, 2 faces) on 16 vCPUs, summing to 13 min.", "r²SCAN single point, 3 runs (240 atoms, 4 k-points, spin-polarised, cell with vacuum): 8.6 to 11 min each on 16 vCPUs (AMD EPYC), summing to 28 min.", "r²SCAN single point, 2 runs (spin-polarised): 15 min (80 atoms, 275 k-points) and 16 min (240 atoms, 25 k-points, cell with vacuum) on 32 vCPUs.", "r²SCAN single point, 2 runs (80 atoms, spin-polarised): 2.6 min (16 k-points) and 2.7 min (12 k-points) on 4 vCPUs (Intel Xeon 6975P-C).", "r²SCAN single point, out of memory, 2 runs (240 atoms, 36 k-points, spin-polarised, cell with vacuum): 15 to 18 s each on 16 vCPUs (AMD EPYC).", "r²SCAN single point with band energies (80 atoms, 2×2×2 k-mesh, bands at 1 k-point, spin-polarised): 27 s on 16 vCPUs (AMD EPYC).", "HSE06 single point with band energies (80 atoms, 2×2×2 k-mesh, bands at 1 k-point, spin-polarised): 2.9 min on 32 vCPUs (AMD EPYC).", "Together these used 30 vCPU-hours."]}}